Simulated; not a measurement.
{"material": "amorphous SiO₂/largely crystalline HfO₂ with an oxide layer of 75% Ge and 25% Gd", "family": "dipole layers between amorphous silica and largely crystalline hafnia", "design": {"dopant": "Gd", "codopant": "Ge", "share": 75}, "added_cations_1e14_per_cm2": {"Gd": 1.81, "Ge": 5.44}, "method": "Learned potentials made this structure. NEP89 quenched the two films, and PET-MAD relaxed them, and then, with every mass set to 25 u, melted the middle of the stack at 5000 K, held it at 3200 K for 4.5 ps, cooled it to 1400 K in 9 ps and then to 100 K, and relaxed it. r²SCAN in VASP at 420 eV (PAW, Γ point, dipole correction) then relaxed it for up to 12 steps, towards 0.12 eV/Å. Atoms tagged 0 stayed where the potentials put them, and those tagged 2 moved as one body. A threshold shift is the vacuum step of a blank, which is the same stack with a layer of HfO₂, less this stack's. The learned potential is poor for open 4f shells, so it melted Y in place of Gd, and only the DFT relaxation tells the two apart. There Gd is trivalent, with its 4f electrons held in the core, so their levels are left out of the gap. Our DFT code has no PAW file of Eu, Gd or Yb with 4f in the core, so VASP calculated these cells. The undoped ones are our DFT code's.", "check_against_measurements": "This method missed its check: for six elements, differences between mean shifts were 0.32 V off, where 0.25 was allowed and predicting no change gives 0.44. That supports a large change's direction, and not its size. The other quantities are unchecked. Measured with Gd alone, in other stacks: about −0.35 V from a cap of unknown dose, though +0.11 V without the gate's silicon overlayer (Caraveo-Frescas et al., Applied Physics Letters, 2012). No measured shift was compared for Ge.", "limits": "There is no silicon channel, gate metal or fixed charge, and the layer was put at the interface by hand. The potentials have no explicit long-range electrostatics. PET-MAD's energies favour large dipoles more than r²SCAN's do, so it probably exaggerates differences between layers. The slab's free faces can set its gap. The melt's height is fixed by an assumed volume for each oxide, which the added thickness mostly repeats.", "note": "This is one small glass. Its step scatters from glass to glass by 0.6 to 1.2 V, depending on the layer, so only the mean of many is a prediction. A state's shares are of its weight inside VASP's PAW spheres, and another division would give other shares.", "zero_of_the_shifts": "The blank only adds HfO₂ to HfO₂, which should shift nothing, yet its vacuum step lies 0.26 ± 0.05 V from that of the stack with no layer, for an unknown cause. So the zero of these shifts is unsure by about that much, and those from the blank were mostly more negative than the measured ones. This layer's mean shift is negative from the blank and positive from the stack with no layer, so the calculation doesn't show which way it moves a threshold.", "threshold_shift_of_all_cells_V": {"mean": -0.176, "standard_error": 0.08, "cells": 125, "mean_from_the_stack_with_no_layer": 0.092}, "r2SCAN": {"vacuum_step_hafnia_less_silica_eV": -2.157, "slab_gap_eV": 3.365, "highest_filled_state_shares": {"Si": 0.01, "O": 0.99, "Hf": 0.0, "Ge": 0.0, "Gd": 0.0}, "lowest_empty_state_shares": {"Si": 0.01, "O": 0.34, "Hf": 0.4, "Ge": 0.23, "Gd": 0.03}, "threshold_shift_V": 0.316, "largest_force_left_eV_per_angstrom": 0.09, "dopants": {"Gd": {"effective_coordination_number": 5.16, "oxygen_bond_angstrom": 2.285, "share_of_its_oxygens_on_Si": 0.44, "share_of_its_oxygens_on_Hf": 0.22}, "Ge": {"effective_coordination_number": 4.28, "oxygen_bond_angstrom": 1.798, "share_of_its_oxygens_on_Si": 0.14, "share_of_its_oxygens_on_Hf": 0.57}}, "Si_O_Si_bridges": 43, "oxygens_on_one_Si": 9, "O_O_bonds": 0}, "structure_from_the_learned_potentials": {"cell_angstrom": [10.5, 10.5, 29.0], "elements": "Si O O O O Si Si O O O Si O Si O O Si Si O Si Si O O O O O O O Si O O Si O O O O O O O Si O Si Si O O Si O Si O O O O Si O O O O Si O O O Si O O Si O O Si O O Si Si Si O O O O Hf O O Hf Hf O O O O O Hf O O O O O Hf O O O Hf O O O O O O Hf O O Hf Hf Hf O O O O O Hf O O Hf Hf Hf O O Hf O O Hf O O O O Hf Hf O O Hf O Hf O Hf Hf O Hf Hf O Ge O Ge Gd Ge O O O O O O Ge Ge O O Ge O O O O O Gd O", "tags": "11111010010010001101010101001101001111001001101010010010000111100101101111211121121112111212112221221111212212122111111222222121212211222212222211111111111111111111111", "positions_angstrom": [[6.618, 1.487, 12.19], [7.22, 8.9, 12.026], [10.056, 9.621, 11.552], [5.51, 0.269, 11.914], [6.167, 2.801, 12.956], [1.683, 9.349, 5.774], [9.19, 6.803, 9.425], [3.358, 4.165, 8.369], [4.925, 0.256, 5.531], [8.558, 8.114, 10.077], [9.61, 0.079, 5.958], [5.833, 0.377, 7.998], [2.61, 1.971, 11.426], [0.012, 7.313, 8.65], [5.95, 8.423, 5.202], [5.747, 9.278, 8.268], [7.01, 2.428, 9.306], [1.795, 3.358, 11.72], [7.364, 8.308, 6.046], [3.116, 2.129, 14.336], [2.105, 6.207, 7.617], [0.378, 5.283, 12.622], [8.967, 1.576, 5.78], [7.342, 0.61, 15.455], [4.511, 8.769, 7.323], [5.682, 9.073, 9.828], [7.072, 8.589, 7.629], [4.584, 9.181, 5.728], [7.911, 0.854, 12.931], [1.678, 0.65, 11.7], [1.116, 0.447, 8.079], [3.508, 1.94, 12.776], [8.209, 4.13, 6.47], [3.106, 8.949, 5.05], [9.259, 7.412, 12.575], [2.498, 3.654, 14.577], [7.286, 1.723, 10.687], [4.451, 1.915, 15.184], [8.014, 2.541, 6.702], [8.266, 6.064, 8.37], [8.763, 8.62, 11.603], [0.682, 6.831, 7.245], [0.907, 7.991, 6.167], [8.808, 2.681, 14.695], [5.731, 9.229, 11.443], [1.533, 2.036, 8.064], [8.493, 1.108, 14.411], [8.243, 2.182, 8.274], [2.797, 6.045, 12.095], [2.145, 10.183, 7.086], [6.48, 2.259, 6.294], [1.092, 9.801, 11.016], [10.131, 0.107, 7.515], [10.202, 5.732, 6.589], [7.259, 7.83, 16.719], [7.892, 6.78, 5.877], [8.597, 5.654, 6.821], [3.987, 2.076, 7.104], [8.492, 9.428, 5.638], [9.331, 5.688, 10.6], [1.666, 4.958, 11.625], [3.552, 6.665, 9.741], [5.839, 3.332, 8.966], [5.31, 1.259, 6.735], [0.48, 10.253, 5.08], [3.254, 2.018, 9.915], [3.064, 2.584, 8.302], [1.16, 10.18, 9.464], [2.011, 8.456, 11.208], [2.675, 5.5, 8.937], [3.254, 7.37, 11.214], [9.359, 5.843, 12.2], [8.947, 5.576, 18.2], [9.007, 3.103, 18.337], [2.056, 9.267, 22.136], [8.295, 5.366, 15.739], [7.576, 9.401, 18.463], [0.805, 4.017, 16.598], [9.054, 9.267, 22.134], [3.768, 9.351, 18.158], [2.058, 6.767, 19.78], [3.806, 8.941, 23.948], [4.556, 0.694, 17.808], [0.245, 2.506, 19.988], [2.018, 0.032, 18.342], [2.051, 1.294, 21.934], [0.357, 4.014, 18.651], [0.229, 5.321, 20.256], [3.856, 5.378, 20.165], [5.555, 4.015, 22.134], [2.038, 5.383, 18.383], [9.056, 4.019, 22.138], [5.634, 7.077, 19.873], [10.313, 6.831, 15.85], [3.804, 1.248, 23.888], [0.304, 6.5, 23.899], [3.806, 10.38, 22.418], [1.913, 7.977, 17.79], [7.305, 6.499, 23.894], [2.056, 4.019, 22.133], [0.374, 7.881, 20.002], [7.348, 0.07, 20.329], [3.832, 0.373, 20.287], [5.652, 1.302, 19.698], [0.307, 3.689, 23.947], [6.941, 0.884, 18.137], [5.554, 7.795, 23.524], [0.304, 10.382, 22.419], [7.196, 4.078, 18.562], [7.303, 3.689, 23.949], [5.781, 6.064, 18.097], [0.304, 8.943, 23.947], [9.052, 1.295, 21.937], [2.372, 3.027, 18.962], [5.902, 1.526, 16.456], [5.145, 3.256, 19.073], [9.266, 0.097, 18.367], [8.931, 1.549, 19.766], [9.105, 6.752, 19.872], [9.054, 7.795, 23.525], [9.056, 6.546, 21.94], [3.806, 6.499, 23.896], [5.554, 2.543, 23.524], [5.552, 1.294, 21.938], [0.304, 1.249, 23.89], [1.974, 1.291, 19.889], [7.303, 8.94, 23.948], [3.67, 7.952, 19.782], [5.552, 6.542, 21.941], [7.258, 2.673, 20.064], [9.055, 2.544, 23.523], [2.054, 7.796, 23.528], [5.644, 8.943, 18.85], [7.26, 5.448, 20.232], [0.305, 5.134, 22.425], [5.556, 9.265, 22.132], [3.806, 5.133, 22.423], [7.305, 1.248, 23.895], [0.359, 9.376, 18.552], [7.305, 5.131, 22.422], [2.053, 6.546, 21.943], [2.055, 2.544, 23.52], [7.306, 10.382, 22.421], [3.804, 3.69, 23.948], [3.663, 4.23, 18.735], [3.87, 4.278, 16.971], [5.625, 6.976, 16.488], [10.032, 4.416, 14.76], [0.886, 10.239, 14.968], [6.591, 3.367, 16.702], [1.942, 1.109, 14.866], [4.552, 8.155, 11.849], [4.42, 8.238, 16.624], [9.847, 0.209, 14.368], [9.237, 8.037, 18.095], [8.768, 6.741, 16.738], [1.375, 7.712, 16.006], [5.563, 5.979, 15.126], [2.32, 6.272, 15.501], [2.423, 4.633, 16.067], [0.354, 0.04, 20.323], [1.486, 5.174, 10.017], [8.424, 4.953, 13.113], [1.728, 8.728, 14.546], [7.508, 7.97, 19.993], [6.749, 4.264, 14.488], [0.414, 9.449, 16.48]]}, "structure_after_r2SCAN": {"cell_angstrom": [10.5, 10.5, 29.0], "elements": "Si O O O O Si Si O O O Si O Si O O Si Si O Si Si O O O O O O O Si O O Si O O O O O O O Si O Si Si O O Si O Si O O O O Si O O O O Si O O O Si O O Si O O Si O O Si Si Si O O O O Hf O O Hf Hf O O O O O Hf O O O O O Hf O O O Hf O O O O O O Hf O O Hf Hf Hf O O O O O Hf O O Hf Hf Hf O O Hf O O Hf O O O O Hf Hf O O Hf O Hf O Hf Hf O Hf Hf O Ge O Ge Gd Ge O O O O O O Ge Ge O O Ge O O O O O Gd O", "tags": "11111010010010001101010101001101001111001001101010010010000111100101101111211121121112111212112221221111212212122111111222222121212211222212222211111111111111111111111", "positions_angstrom": [[6.884, 1.258, 12.188], [7.294, 8.687, 12.084], [10.152, 9.5, 11.583], [5.707, 0.117, 11.977], [6.456, 2.562, 12.968], [1.683, 9.349, 5.774], [9.214, 6.75, 9.442], [3.358, 4.165, 8.369], [4.925, 0.256, 5.531], [8.607, 8.053, 10.125], [9.61, 0.079, 5.958], [5.833, 0.377, 7.998], [2.744, 1.888, 11.438], [0.012, 7.313, 8.65], [5.95, 8.423, 5.202], [5.747, 9.278, 8.268], [7.064, 2.345, 9.368], [2.037, 3.32, 11.801], [7.364, 8.308, 6.046], [3.457, 1.788, 14.336], [2.105, 6.207, 7.617], [0.526, 5.188, 12.612], [8.967, 1.576, 5.78], [7.685, 0.312, 15.397], [4.511, 8.769, 7.323], [5.735, 9.043, 9.834], [7.072, 8.589, 7.629], [4.584, 9.181, 5.728], [8.213, 0.6, 12.876], [1.731, 0.623, 11.702], [1.116, 0.447, 8.079], [3.713, 1.719, 12.735], [8.209, 4.13, 6.47], [3.106, 8.949, 5.05], [9.372, 7.286, 12.612], [2.838, 3.295, 14.641], [7.452, 1.514, 10.653], [4.821, 1.544, 15.154], [8.014, 2.541, 6.702], [8.266, 6.064, 8.37], [8.856, 8.504, 11.659], [0.682, 6.831, 7.245], [0.907, 7.991, 6.167], [9.19, 2.368, 14.633], [5.846, 9.091, 11.455], [1.533, 2.036, 8.064], [8.842, 0.803, 14.358], [8.243, 2.182, 8.274], [2.906, 6.012, 12.093], [2.145, 10.183, 7.086], [6.48, 2.259, 6.294], [1.155, 9.768, 11.011], [10.131, 0.107, 7.515], [10.202, 5.732, 6.589], [7.677, 7.445, 16.796], [7.892, 6.78, 5.877], [8.597, 5.654, 6.821], [3.987, 2.076, 7.104], [8.492, 9.428, 5.638], [9.393, 5.626, 10.614], [1.815, 4.898, 11.631], [3.578, 6.647, 9.725], [5.87, 3.261, 9.168], [5.31, 1.259, 6.735], [0.48, 10.253, 5.08], [3.29, 1.967, 9.892], [3.064, 2.584, 8.302], [1.163, 10.178, 9.467], [2.114, 8.45, 11.191], [2.675, 5.5, 8.937], [3.328, 7.338, 11.207], [9.491, 5.722, 12.225], [9.394, 5.141, 18.252], [9.455, 2.661, 18.396], [2.527, 8.798, 22.148], [8.675, 4.965, 15.827], [7.999, 8.96, 18.494], [1.167, 3.622, 16.644], [9.526, 8.798, 22.147], [4.205, 8.94, 18.239], [2.496, 6.314, 19.793], [4.277, 8.472, 23.961], [4.951, 0.28, 17.845], [0.706, 2.032, 19.997], [2.455, -0.416, 18.392], [2.523, 0.826, 21.947], [0.801, 3.567, 18.688], [0.688, 4.863, 20.286], [4.299, 4.917, 20.191], [6.026, 3.547, 22.147], [2.462, 4.938, 18.393], [9.527, 3.55, 22.15], [6.076, 6.653, 19.912], [10.694, 6.463, 15.866], [4.276, 0.779, 23.901], [0.775, 6.031, 23.911], [4.278, 9.911, 22.43], [2.32, 7.55, 17.821], [7.776, 6.03, 23.906], [2.527, 3.55, 22.145], [0.824, 7.424, 20.027], [7.807, -0.367, 20.349], [4.284, -0.096, 20.309], [6.107, 0.827, 19.706], [0.779, 3.22, 23.96], [7.328, 0.375, 18.102], [6.026, 7.326, 23.537], [0.775, 9.913, 22.431], [7.657, 3.622, 18.598], [7.775, 3.22, 23.962], [6.202, 5.67, 18.146], [0.775, 8.474, 23.96], [9.524, 0.826, 21.95], [2.816, 2.588, 19.009], [6.249, 1.12, 16.464], [5.589, 2.785, 19.111], [9.692, -0.355, 18.443], [9.389, 1.105, 19.804], [9.556, 6.31, 19.908], [9.526, 7.326, 23.537], [9.527, 6.078, 21.953], [4.278, 6.03, 23.909], [6.026, 2.075, 23.536], [6.024, 0.825, 21.95], [0.776, 0.78, 23.903], [2.427, 0.845, 19.916], [7.774, 8.471, 23.961], [4.108, 7.484, 19.813], [6.024, 6.073, 21.953], [7.698, 2.193, 20.061], [9.526, 2.075, 23.536], [2.525, 7.327, 23.54], [6.076, 8.538, 18.949], [7.727, 4.98, 20.267], [0.777, 4.665, 22.438], [6.027, 8.797, 22.144], [4.277, 4.664, 22.435], [7.777, 0.779, 23.907], [0.794, 8.939, 18.59], [7.777, 4.662, 22.435], [2.525, 6.078, 21.956], [2.526, 2.075, 23.532], [7.778, 9.913, 22.433], [4.276, 3.221, 23.96], [4.123, 3.772, 18.757], [4.278, 3.848, 16.99], [6.036, 6.614, 16.55], [10.418, 4.126, 14.723], [1.226, 9.876, 14.982], [6.99, 2.921, 16.782], [2.318, 0.722, 14.868], [4.644, 8.057, 11.85], [4.851, 7.893, 16.69], [10.179, -0.135, 14.38], [9.68, 7.607, 18.144], [9.186, 6.334, 16.808], [1.764, 7.338, 16.021], [5.893, 5.644, 15.181], [2.705, 5.891, 15.544], [2.793, 4.257, 16.144], [0.832, -0.421, 20.359], [1.533, 5.117, 10.043], [8.647, 4.765, 13.161], [2.062, 8.357, 14.547], [7.956, 7.51, 20.016], [7.068, 3.932, 14.542], [0.82, 9.088, 16.52]]}, "run_times": ["melt and quench of 2 cells with the learned potential PET-MAD, 64 runs (167 atoms): 2,115 to 6,260 s each on 4 vCPUs (AMD EPYC, Intel Xeon).", "r²SCAN relaxation in VASP, 127 runs (167 atoms): 898 to 16,058 s each on 16 vCPUs (AMD EPYC, Intel Xeon).", "HSE06 single point in VASP, 4 runs (167 atoms): 1,691 to 2,529 s each on 16 vCPUs (AMD EPYC).", "r²SCAN relaxation in VASP, with no result as it passed its time limit: 24,004 s on 16 vCPUs (AMD EPYC)."]}